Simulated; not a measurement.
{"formula": "GeVO4", "space_group": "Cmmm", "property": "relaxed structure and formation energy", "method": {"name": "r²SCAN+U (U = 1 eV on V)", "program": "dft", "known_error": "On oxides and halides with a U in our tests, it missed measured formation enthalpies by 0.03 eV per atom and volumes by 1% on average. Its competing phases and elements may have used any of our builds. Put on one zero, their energies agreed within 0.13 meV per atom in nine of ten, but about one magnetic run in fifty ended in another state."}, "notes": ["A learned potential took the relaxation's first steps, and DFT finished it. No distortion of lower symmetry was looked for, except any that an order of spins or orbitals brings, so the crystal may be unstable against one.", "The hull is built from a list of measured and predicted phases of these elements, in the same method. Most of those were relaxed by a learned potential and then loosely by DFT, which in a few left the potential's cell as it was.", "The energies of the metals with a U, and of O₂, F₂ and Cl₂, each have a shift that is fitted to measured formation enthalpies.", "A label such as O1 counts that element's sites, in the structure's order.", "The formation energy is relative to diamond Ge, V's fitted energy and O₂'s fitted energy.", "Our list of phases has no other structure of this formula, so none was compared.", "Its gap is called direct or indirect in the zone of the magnetic cell, which is twice as large as the crystal's primitive cell and folds its bands.", "In our tests on six oxides and oxyhalides of Ti or V with one d electron, the gap in r²SCAN with a U was 0.1 to 0.7 eV too narrow in three, but about 0.8 too wide in the three whose measured gaps are only 0.1 to 0.2 eV.", "r²SCAN+U can choose the wrong magnetic order, or give one to a crystal that really has none.", "A U can give moments to a compound with one d electron that really has none, as it does the metal SrVO₃, and VO₂, whose ions really pair."], "caution": "Some of these results are doubtful; see the notes after them.", "values": {"formation_energy_eV_per_atom": -2.189, "energy_above_hull_meV_per_atom": 6, "band_gap_eV": 1.35, "gap_is_direct": false, "least_direct_gap_eV": 1.39, "density_g_per_cm3": 5.43, "volume_Å3_per_atom": 9.55, "magnetic_order": "antiferromagnetic", "kind_of_order_is_decided_in_this_method": true, "net_moment_μB_per_formula_unit": 0.0, "dimensions_of_bonding": 3, "is_polar": false, "nearest_neighbours_Å": {"Ge–O": 1.87, "V–O": 1.91}, "neighbours": {"Ge": "6 O (2 at 1.87 and 4 at 1.91 Å) [GeO₆ octahedron, angles 80 to 100°]", "V": "6 O (2 at 1.91 and 4 at 1.93 Å) [VO₆ octahedron, angles 82 to 98°]", "O1": "1 Ge at 1.87 Å and 2 V at 1.93 Å", "O2": "2 Ge at 1.91 Å and 1 V at 1.91 Å"}, "shortest_distances_of_other_pairs_Å": {"Ge–Ge": 2.91, "V–V": 2.91, "Ge–V": 3.46}, "lowest_mixture_of_other_formulas": [{"formula": "Ge2VO6", "space_group": "P4_2/mnm", "share_of_atoms": 0.75, "formation_energy_eV_per_atom": -2.104, "structure_is_from": "our own calculations"}, {"formula": "VO2", "space_group": "P2_1/c", "share_of_atoms": 0.25, "formation_energy_eV_per_atom": -2.465, "structure_is_from": "our own calculations"}], "energy_above_that_mixture_meV_per_atom": 6}, "structure": {"cell": {"a": 6.269, "b": 6.276, "c": 2.913}, "sites": [["Ge", "2a", 0, 0, 0], ["V", "2c", 0.5, 0, 0.5], ["O", "4g", 0.2986, 0, 0], ["O", "4j", 0, 0.1958, 0.5]], "relaxed_in": "r²SCAN+U (U = 1 eV on V)", "before_relaxation": {"source": "a calculated one from the Open Quantum Materials Database", "space_group": "Cmmm", "cell": {"a": 6.247, "b": 6.289, "c": 2.963}, "sites": [["Ge", "2a", 0, 0, 0], ["V", "2c", 0.5, 0, 0.5], ["O", "4g", 0.3, 0, 0], ["O", "4j", 0, 0.1951, 0.5]]}}, "notes_on_the_results": {"notes": ["Through its 6 O, Ge shares edges with 2 Ge, and corners with 8 V. Through its 6 O, V shares edges with 2 V, and corners with 8 Ge.", "The relaxed crystal is itself among the listed phases, one built by analogy.", "Occupations of the d shells' natural orbitals, out of 1 for each spin, with U = 1 eV on V: V, majority 0.97, 0.34, 0.30, 0.23, 0.22 and minority 0.31, 0.30, 0.18, 0.17, 0.09.", "The electrons with a U may settle in several states, and this is the lowest that a search found in this cell."]}, "run_times": {"relaxation_and_ground_state": ["The learned potential PET-OMat, first guess at the structure, which DFT may not use (6 atoms): 8 s on 4 vCPUs (Intel Xeon).", "r²SCAN+U single point, 23 runs: from 3 s (6 atoms, 144 k-points, light settings) to 19 s (12 atoms, 7×7×7 k-mesh, spin-polarised) on 4 vCPUs (AMD EPYC), summing to 3.1 min.", "r²SCAN+U search for the lowest filling of the orbitals, 2 runs (spin-polarised, light settings): 4 s (12 atoms, 3×3×3 k-mesh) and 8 s (6 atoms, 54 k-points) on 4 vCPUs (AMD EPYC).", "r²SCAN+U relaxation, 2 runs (spin-polarised): 9 s (6 atoms, 144 k-points, 7 steps) and 14 s (12 atoms, 72 k-points, 5 steps) on 4 vCPUs (AMD EPYC).", "r²SCAN+U relaxation (24 atoms, 36 k-points, spin-polarised, 6 steps): 12 s on 16 vCPUs (AMD EPYC).", "r²SCAN+U single point with band energies, 2 runs (12 atoms, 7×7×7 k-mesh, spin-polarised): 9 s (bands at 44 k-points) and 10 s (bands at 109 k-points) on 16 vCPUs (AMD EPYC).", "Together these used 24 vCPU-minutes."]}}